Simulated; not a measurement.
{"formula": "La2YAu", "space_group": "P4mm", "property": "orbital make-up of the electronic states", "method": {"name": "r²SCAN, with Löwdin's projections of the states", "program": "our DFT code", "known_error": "In our tests on 61 crystals, our DFT code and VASP agreed within 0.05 eV on a centre and 1 point on a share nine times in ten, but another choice of orbitals often changes a share by 10 to 60% of itself, and typically moves a centre by 0.1 eV, or by 0.3 for an early metal's d and 0.7 for a metal's p."}, "notes": ["Our DFT code projects the states on free atoms' orbitals, made orthogonal by Löwdin's method, and our own script averages over energy, so counts and shares are approximate.", "A shell's centre is the mean energy of the middle 80% of its filled states, over all its element's atoms, and its marks are the means around their 10% and 90% points. Its count includes its share of the bonds, so a formally empty shell has one too.", "Energies are from the Fermi level, and states are counted down to −12 eV, or −17 for La 5d and Y 4d. A shell may have gaps between its marks, so its centre is a mean and needn't be a level. Weight in a distant band can pull a mark far out, and the centre too.", "Densities of states are of both spins, and are converged to about 5%, except beside narrow peaks and in dips. Those at the Fermi level are averaged over about 0.1 eV, so beside a steep edge they take in its tail.", "The rest of the states lies in shells that aren't named, such as most elements' outer s, or in no orbital, as between the atoms. Most metals' empty p shells aren't projected on, so their neighbours' counts and shares take in part of that weight.", "The d shells of La and Y are wide enough to take in part of the neighbours' states, so their weight in the filled states and at the Fermi level can be too high.", "The f shell of La is empty in the free atom, so its count is mixed in from other states, and its weight in the filled states and at the Fermi level depends much on the projection.", "These states are calculated without spin–orbit coupling, which would split Au 5d.", "The remaining notes are on the crystal's structure and ground state.", "r²SCAN can give a metal moments that are too large, or that the real one lacks, and can choose the wrong order."], "structure": {"cell": {"a": 3.707, "c": 8.953}, "sites": [["La", "1a", 0, 0, 0], ["La", "1b", 0.5, 0.5, 0.3056], ["Y", "1a", 0, 0, 0.5973], ["Au", "1b", 0.5, 0.5, 0.7703]], "relaxed_in": "r²SCAN", "starting_structure": "a calculated one from the Alexandria database"}, "values": {"filled_shells": {"La 5d": {"electrons_per_atom": 2.3, "centre_eV": -1.0, "lower_mark_eV": -3.3, "upper_mark_eV": -0.2}, "La 4f": {"electrons_per_atom": 0.1, "centre_eV": -0.73, "lower_mark_eV": -3.3, "upper_mark_eV": -0.1}, "Y 4d": {"electrons_per_atom": 2.0, "centre_eV": -1.69, "lower_mark_eV": -5.0, "upper_mark_eV": -0.2}, "Au 5d": {"electrons_per_atom": 9.6, "centre_eV": -4.86, "lower_mark_eV": -5.3, "upper_mark_eV": -4.3}}, "states_at_the_fermi_level_per_eV_per_atom": 0.86, "mean_states_per_eV_per_atom_in_ranges_from_the_fermi_level": {"−1.5 to 0 eV": 1.05, "−0.3 to 0 eV": 1.06, "0 to 0.3 eV": 0.77, "0 to 1.5 eV": 1.21}, "shares_at_the_fermi_level_percent": {"La 5d": 54, "Y 4d": 21, "La 4f": 6, "Au 5d": 2, "the rest": 18}, "states_at_the_fermi_level_per_eV_per_atom_of_its_element": {"La 5d": 0.93, "La 4f": 0.1, "Y 4d": 0.72, "Au 5d": 0.078}}, "ground_state": {"method": "r²SCAN", "program": "our DFT code", "energy_above_hull_meV_per_atom": 56, "magnetic_order": "antiferromagnetic"}, "notes_on_the_results": {"notes": ["Within 1.5 eV of the Fermi level the density of states, per eV and atom and averaged over about 0.1 eV, is highest (1.98) at the upper end of that range. Within 1.5 eV of the Fermi level it is lowest (0.74) at +0.20 eV."]}, "run_times": {"this_property": ["Our DFT code, r²SCAN single point with density of states (8 atoms, 300 k-points, 1,296-point k-mesh for the density of states, spin-polarised): 1.9 min on 16 vCPUs (AMD EPYC)."]}}